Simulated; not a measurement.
{"formula": "La6CO2N2", "space_group": "C2/m", "property": "electric field gradients and quadrupole couplings", "method": {"name": "r²SCAN", "program": "dft", "known_error": "In our tests on 74 crystals, none a known magnet or with a U, 83 quadrupole couplings lay typically 10% from the measured ones, but small ones can be far off, and in four salts with nearly degenerate d orbitals Fe's Mössbauer splittings were mostly 1.6 to 3 times too large."}, "notes": ["The gradients are for atoms at rest. Vzz is the tensor's principal value of largest size. A coupling is the size of eQVzz/h, for the isotope's tabulated quadrupole moment Q (Stone, IAEA, INDC(NDS)-0833, 2021). A site's number counts its element's sites in the structure's order.", "The gradients are those of the magnetic state, whose order, uneven filling of the orbitals or slight distortion can give a site a gradient or an asymmetry that the structure's symmetry forbids. Where it makes a site's atoms differ, the largest is given. An NQR line leaves out the hyperfine field of that order, which would split it.", "The remaining notes are on the crystal's structure and ground state.", "r²SCAN can give a metal moments that are too large, or that the real one lacks, and can choose the wrong order."], "caution": "Some of these results are doubtful; see the notes after them.", "structure": {"cell": {"a": 6.464, "b": 11.246, "c": 6.468, "beta": 109.4}, "sites": [["La", "4i", 0.2432, 0, 0.7636], ["La", "8j", 0.2403, 0.1755, 0.2419], ["C", "2a", 0, 0, 0], ["O", "4h", 0, 0.1619, 0.5], ["N", "4g", 0, 0.3284, 0]], "relaxed_in": "r²SCAN", "starting_structure": "a calculated one from the Alexandria database"}, "values": {"sites": {"La1": {"Vzz_1e21_V_per_m2": 9.9, "asymmetry": 0.03, "isotope": "139La", "quadrupole_coupling_size_MHz": 49.3, "highest_NQR_line_MHz": 10.6}, "La2": {"Vzz_1e21_V_per_m2": 10.7, "asymmetry": 0.43, "isotope": "139La", "quadrupole_coupling_size_MHz": 53.3, "highest_NQR_line_MHz": 11.2}, "C": {"Vzz_1e21_V_per_m2": 0.31, "asymmetry": 0.48}, "O": {"Vzz_1e21_V_per_m2": -0.36, "asymmetry": 0.25, "isotope": "17O", "quadrupole_coupling_size_MHz": 0.221, "highest_NQR_line_MHz": 0.066}, "N": {"Vzz_1e21_V_per_m2": 0.33, "asymmetry": 0.33, "Vzz_axis": "at 69° to its shortest bond (to La)", "isotope": "14N", "quadrupole_coupling_size_MHz": 0.164, "highest_NQR_line_MHz": 0.137}}}, "ground_state": {"method": "r²SCAN", "program": "dft", "energy_above_hull_meV_per_atom": 39, "magnetic_order": "ferromagnetic", "kind_of_order_is_decided_in_this_method": false}, "notes_on_the_results": {"notes": ["By Löwdin's projections, N's p orbital along the axis of Vzz holds 1.37 electrons, and the two across it 1.36 each on average. These counts move charge from anions to cations, so they compare only between sites with like neighbours, and to about 0.03 electron. In our tests an imbalance of under 0.2 electron followed the gradient poorly.", "At La1, La2, C and O, a coarser mesh of k-points may change the gradient by up to a quarter, or by 0.04 × 10²¹ V/m² where it is small.", "The remaining notes are on the crystal's structure and ground state.", "The magnetic order is undecided, since a rougher run with opposed spins, which are slight within the atomic spheres, ended near or below parallel spins and wasn't followed up."]}, "run_times": {"this_property": ["r²SCAN single point with electric field gradients, 2 runs (11 atoms, spin-polarised): 43 s (8×8×8 k-mesh) and 62 s (840 k-points) on 16 vCPUs (AMD EPYC).", "r²SCAN single point (11 atoms, 8×8×8 k-mesh, spin-polarised): 64 s on 16 vCPUs (AMD EPYC).", "Together these used 45 vCPU-minutes."]}}